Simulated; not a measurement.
{"formula": "TiFeSb", "space_group": "F-43m", "property": "surface energy and work function", "of": {"face": "(1 1 0)", "termination": "TiFeSb, with TiFeSb at 2.12 Å beneath it as cut"}, "method": {"name": "r²SCAN on a slab", "program": "dft", "known_error": "In our r²SCAN tests on four faces of Fe and Ni, work functions were 0.25 to 1.0 eV too low, and Fe's mean surface energy matched measurement; other magnets' are untested."}, "notes": ["Those differ slightly, which adds to the error of any difference between the runs, and can by itself fail a check.", "The slab was started in the crystal's magnetic order, and no other was tried at the face.", "The surface stress is rough: in our test on one face of a metal, it went from 0.8 to 1.9 N/m with the mesh and the thickness.", "The moments are sizes, for each element's outermost atoms, however deep those lie. Each is within a sphere whose radius is about 0.4 of its atom's shortest bond, so a change in that bond at the face changes the value by that alone.", "The cut breaks 15.7 Ti–Sb (3.00 Å), 7.9 Fe–Sb (2.60 Å) and 7.9 Ti–Fe (2.60 Å) bonds per nm², for the two new faces together.", "The slab is bare and stoichiometric. A learned potential (PET-OMat) chose its cut and starting positions, from which r²SCAN relaxed it. A reconstruction may have been missed, and no other thickness was tried.", "The values leave out spin–orbit coupling.", "The remaining notes are on the crystal's structure and ground state.", "r²SCAN puts the magnetic metals Cr, Fe and Co too low in energy beside many of their compounds, so one that has been made can seem unstable, most of all where that element is among its competing phases.", "r²SCAN can give a metal moments that are too large, or that the real one lacks, and can choose the wrong order."], "structure": {"cell": {"a": 5.997}, "sites": [["Ti", "4a", 0, 0, 0], ["Fe", "4c", 0.25, 0.25, 0.25], ["Sb", "4b", 0.5, 0.5, 0.5]], "relaxed_in": "r²SCAN", "starting_structure": "a calculated one from the Materials Project", "slab": {"atoms": 15, "thickness_A": 10.6, "surface_cell": {"a": 4.24, "b": 6.0, "gamma": 90.0}}}, "values": {"surface_energy_J_per_m2": 1.52, "work_function_eV": 4.12, "tensile_surface_stress_averaged_over_directions_N_per_m": 0.9, "outer_atoms_move_out_from_slab_middle_A": {"Ti": -0.15, "Fe": 0.01, "Sb": 0.1}, "moment_within_spheres_of_topmost_atoms_μB": {"Ti": 1.05, "Fe": 2.73}, "their_moment_within_spheres_in_the_crystal_μB": {"Ti": 0.84, "Fe": 2.04}}, "ground_state": {"method": "r²SCAN", "program": "dft", "energy_above_hull_meV_per_atom": 22, "magnetic_order": "ferrimagnetic"}, "run_times": {"this_property": ["The learned potential PET-OMat, first guess at the structure, which DFT may not use (3 atoms): 17 s on 4 vCPUs (Intel Xeon).", "The learned potential PET-OMat, screening and relaxations of candidate slabs, 3 runs (at most 96 atoms): from 19 s (1 face) to 54 s (7 faces) on 16 vCPUs (Intel Xeon), summing to 96 s.", "r²SCAN relaxation in a fixed cell, 4 runs (spin-polarised, cell with vacuum): from 26 s (12 atoms, 81 k-points, 4 steps) to 59 s (15 atoms, 63 k-points, 5 steps) on 16 vCPUs (AMD EPYC), summing to 2.7 min.", "r²SCAN single point, 5 runs (spin-polarised): from 26 s (12 atoms, 169 k-points, cell with vacuum) to 85 s (15 atoms, 130 k-points, cell with vacuum) on 16 vCPUs (AMD EPYC), summing to 4.2 min.", "r²SCAN single point, 2 runs (3 atoms, spin-polarised): 1.9 min (3,211 k-points) and 1.9 min (3,718 k-points) on 4 vCPUs (AMD EPYC).", "r²SCAN single point (3 atoms, 4,030 k-points, spin-polarised): 9.5 min on 4 vCPUs (AMD EPYC).", "Together these used 3.2 vCPU-hours.", "These runs were for 4 cuts of its faces together."]}}